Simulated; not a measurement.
{"formula": "CuAl", "space_group": "Cmcm", "property": "Bader charges", "method": {"name": "r²SCAN, with Bader's analysis of the density", "program": "our DFT code", "known_error": "In our tests on over 100 crystals, our DFT code's and VASP's mean charges of an element differed by 0.01 e in the median, and by about 0.3 e at most, in perchlorates, where our DFT code's match a calculation with all the electrons."}, "notes": ["A Bader charge is not an oxidation state: in a salt it's usually smaller, and in an alloy it also counts how the atoms share the space.", "Our own script averages the atoms' charges, and gives any maximum of the density on a bond between two like atoms of a non-metal or metalloid to those atoms.", "Electrons between the atoms, as in an electride, count as an atom's unless the density has a maximum there."], "caution": "The crystal's structure or ground state is in some doubt; see the notes after the results.", "values": {"mean_charges_e": {"Cu": -1.51, "Al": 1.51}, "mean_basin_volumes_Å3": {"Cu": 18.3, "Al": 8.3}}, "structure": {"cell": {"a": 2.811, "b": 9.449, "c": 4.004}, "sites": [["Cu", "4c", 0, 0.075, 0.25], ["Al", "4c", 0, 0.3396, 0.25]], "relaxed_in": "r²SCAN", "starting_structure": "a calculated one from the Alexandria database"}, "ground_state": {"method": "r²SCAN", "program": "our DFT code", "energy_above_hull_meV_per_atom": 54, "magnetic_order": "none"}, "notes_on_the_results": {"notes": ["The remaining notes are on the crystal's structure and ground state.", "The crystal's relaxation began in space group P2_1/m with 4 atoms in the primitive cell, and ended within 0.03 Å of the higher symmetry of space group Cmcm.", "The crystal lies 54 meV per atom above another structure of this formula, a measured one (COD 9017528) in space group C2/m."]}, "run_times": {"this_property": ["Our DFT code, r²SCAN single point with Bader charges (4 atoms, 3,864 k-points): 10 s on 16 vCPUs (AMD EPYC)."]}}